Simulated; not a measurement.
{"formula": "RhSnS", "space_group": "P2_1/c", "property": "point defect", "of": {"defect": "Sn vacancy"}, "method": {"name": "r²SCAN supercell at one k-point, searched from several starting structures in PBEsol, corrected for its size, and set against HSE06's band edges", "program": "VASP 6.6.1, with our DFT code for the band edges and the permittivity, and pydefect 0.10.1 for the correction", "known_error": "This sort of defect wasn't checked systematically, but donors' levels deeper than 0.1 eV were 0.4 eV from measured ones on average, and anion vacancies' 0.6 eV; formation energies were 0.5 eV off for Schottky and Frenkel pairs, nearly all in halides, and a like calculation of neutral oxygen vacancies was 0.8 eV off."}, "notes": ["Charges from +4 to −4 were calculated, in a supercell of 72 atoms whose images lie 11.7 Å apart. There, at one mean-value k-point, away from Γ, VASP relaxed 29 defect structures with PBEsol, and then, with r²SCAN, the best at each charge that the defect held. A relaxation stops, often at its first step in the second functional, once it is predicted to gain under 4 meV more in the first or 8 meV in the second, and that gain is counted. One that runs out of steps may have up to 50 meV left. The size correction (after Kumagai and Oba) uses a static permittivity of 30 to 41 by axis."], "caution": "Some of these results are doubtful; see the notes after them.", "structure": {"cell": {"a": 6.234, "b": 6.208, "c": 6.264, "beta": 111.93}, "sites": [["Rh", "4e", 0.2024, 0.0128, 0.1945], ["Sn", "4e", 0.3516, 0.6319, 0.1272], ["S", "4e", 0.1499, 0.1313, 0.8186]], "relaxed_in": "r²SCAN", "starting_structure": "a calculated one from the Alexandria database"}, "values": {"host_band_gap_eV": 0.55, "stable_charges": [0, -1], "transition_levels": [{"charges": "0/-1", "above_valence_band_eV": 0.23, "below_conduction_band_eV": 0.32}], "formation_energy_with_fermi_level_at_valence_band_top_eV": {"+2": 2.96, "+1": 2.81, "0": 2.57, "-1": 2.79, "-2": 3.36, "-3": 4.04}, "formation_energy_with_fermi_level_in_mid_gap_eV": 2.52, "growth_for_these_energies": {"favours_the_defect": "most", "chemical_potentials_from_elements_at_0_K_eV": {"Sn": -0.66}, "in_equilibrium_with": ["solid Rh₃S₄ from the Materials Project", "solid RhSn (structure by analogy)"]}, "opposite_growth": {"chemical_potentials_from_elements_at_0_K_eV": {"Sn": -0.6}, "in_equilibrium_with": ["solid RhSn (structure by analogy)", "solid Rh₂Sn₃S₃ from Alexandria"], "adds_to_formation_energy_eV": 0.06}, "unpaired_electrons": {"0": 2, "-1": 1}, "capture_of_a_carrier": {"charge_before": 0, "captures": "electron", "zero_phonon_line_eV": 0.32, "relaxation_energy_eV": 0.06, "mean_phonon_energy_meV": null, "huang_rhys_factor": null, "classical_barrier_to_nonradiative_capture_eV": null, "emission_peak_if_radiative_eV": 0.26, "emission_width_at_300_K_eV": 0.14}}, "ground_state": {"method": "r²SCAN", "program": "our DFT code", "energy_above_hull_meV_per_atom": 0, "magnetic_order": "none"}, "notes_on_the_results": {"notes": ["Aligned by the mean electrostatic potential, HSE06's valence-band top lies 0.22 eV below r²SCAN's, and its conduction-band bottom 0.07 eV above r²SCAN's, whose gap is 0.26 eV with the supercell's settings. These values leave out spin–orbit coupling, which hardly changes the ground state's gap. Unless it is said below, a deep level stays put while those edges move, so its depth changes by that edge's shift.", "No positive state was found to be stable in the gap (though the crossing (+1/0) lies only 0.25 eV inside the valence band).", "At a charge of 0, with two unpaired electrons and 46% of the atoms' spin on two Rh, its nearest S (at first 2.61 Å away) moves about 0.15 Å inwards, and its 3 nearest Rh (at first 2.63 to 2.68 Å away) move about 0.1 Å outwards. At a charge of −1, with one unpaired electron and 33% of the atoms' spin on one Rh, its nearest S (at first 2.61 Å away) moves about 0.15 Å inwards, and its 3 nearest Rh (at first 2.63 to 2.68 Å away) move about 0.1 Å outwards.", "At a charge of 0 the defect can capture an electron from the conduction-band bottom, which frees 0.32 eV. The atoms then move, by 1.0 amu^½ Å in mass-weighted distance, and give 0.06 eV to phonons, so the emission peaks at 0.26 eV. Of that relaxation, 0.02 eV is the correction for the cell's size, mostly for the ions' polarisation beyond it. The motion and its forces are only those within the cell. They relax too little within the cell for the phonons' energy to be told from noise, but by a classical estimate the band is 0.14 eV wide at half its height at 300 K. As it came, that energy is 25 meV, for a Huang–Rhys factor of 2.5, which is only for information. The two states' parabolas cross 0.26 eV up, which is the classical barrier to capture without light. Any error in HSE06's gap passes into these energies. With so little relaxation the barrier can't be told from noise either. In our tests in GaN, this method's emission peaks were 0.15 to 0.9 eV too low.", "With the Fermi level at the valence-band top, the formation energy is 3.86 eV at a charge of +4 and 3.60 eV at +3. By these runs those charges are never stable, and in a larger cell the defect may not keep them.", "At a charge of +2, +1, −2 and −3, where it isn't stable, the last carriers may be the band's own, which only so small a cell holds near the defect. Each charge's spin was chosen at a k-point that splits degenerate levels, and in PBEsol unless another came close there, so a higher one may be the true one.", "The remaining notes are on the crystal's structure and ground state.", "In r²SCAN, a gap as narrow as this crystal's is often half the real one, or less."]}, "run_times": {"this_property": ["Our DFT code, r²SCAN single point (12 atoms, 40 k-points): 14 s on 4 vCPUs (Intel Xeon Platinum 8175M).", "Our DFT code, HSE06 single point with band energies, 2 runs (12 atoms, 72 k-points): 3.5 min (bands at 5 k-points) and 3.7 min (bands at 7 k-points) on 16 vCPUs.", "Our DFT code, HSE06 single point (12 atoms, 72 k-points): 1.9 min on 16 vCPUs (AMD EPYC).", "Our DFT code, r²SCAN single point with band energies (12 atoms, 90 k-points, bands at 4 k-points): 6 s on 16 vCPUs (AMD EPYC).", "Our DFT code, r²SCAN DFPT Γ-point phonons, permittivity and Born charges with their ground state (12 atoms, 180 k-points, 8×8×8 k-mesh for the density and further k-points of its own for the field's response): 4.0 min on 16 vCPUs (AMD EPYC).", "pydefect, finite-size charge corrections, 37 runs: 2 to 3 s each on 4 vCPUs (AMD EPYC), summing to 86 s.", "Its runs, timed or not, include those on the perfect crystal, and any on an element, but not those behind its hull of competing phases."]}}